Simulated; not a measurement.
{"series": "Adatoms on Cu(111) under 3% of biaxial compression", "what_changes": "the adatom", "about": "These values are gathered from the members' own records, and the series may have further members that aren't given here. A pair of members is compared in the methods that have both. The methods disagree on it if two put it in opposite orders, each by more than any stated margin, and it's otherwise too close to tell if one is within that margin. Signs are counted likewise. A percentage is null where the mean size is within the margin. Agreement between methods doesn't show that they're right.", "quantities": [{"quantity": "barrier for hopping, in the easiest direction, in eV", "methods_and_checks": ["Plane-wave PAW in the DFT code. Sites and paths were searched on a learned potential that was corrected to each member's first method, and were converged in every semilocal one, while any hybrid's values are single points. A barrier for hopping is the highest saddle on the lowest route that was found from the adatom's lowest site to a copy of it, less that site's energy. On flat faces, mostly of metals, r²SCAN+rVV10's barriers have a median error of 26% against 87 measurements, which misses our mark of 20%. No strained, capped, alloyed or partly covered metal was among them."], "members": [{"member": "Al", "r²SCAN+rVV10": 0.042, "PBEsol": 0.041, "RPBE": 0.04}, {"member": "Ti", "r²SCAN+rVV10": 0.005, "PBEsol": 0.005, "RPBE": 0.01}, {"member": "Mn", "r²SCAN+rVV10": 0.023, "PBEsol": 0.021, "RPBE": 0.02}, {"member": "Co", "r²SCAN+rVV10": 0.012, "PBEsol": 0.02, "RPBE": 0.022}, {"member": "Ni", "note": "Its own record lists a doubt.", "r²SCAN+rVV10": 0.037, "PBEsol": 0.033, "RPBE": 0.026}, {"member": "Cu", "r²SCAN+rVV10": 0.041, "PBEsol": 0.042, "RPBE": 0.038}, {"member": "Mo", "r²SCAN+rVV10": 0.01, "PBEsol": 0.016, "RPBE": 0.01}, {"member": "Ru", "r²SCAN+rVV10": 0.013, "PBEsol": 0.039, "RPBE": 0.036}, {"member": "Ag", "r²SCAN+rVV10": 0.029, "PBEsol": 0.03, "RPBE": 0.026}, {"member": "Ta", "r²SCAN+rVV10": 0.035, "PBEsol": 0.039, "RPBE": 0.038}, {"member": "W", "r²SCAN+rVV10": 0.024, "PBEsol": 0.043, "RPBE": 0.028}, {"member": "Ir", "r²SCAN+rVV10": 0.099, "PBEsol": 0.107, "RPBE": 0.103}, {"member": "Pt", "r²SCAN+rVV10": 0.053, "PBEsol": 0.052, "RPBE": 0.039}, {"member": "Au", "r²SCAN+rVV10": 0.04, "PBEsol": 0.04, "RPBE": 0.043}], "agreement": {"margin": 0.02, "all methods": {"on_each_member's_sign": {"agree": 9, "disagree": 0, "too_close_to_tell": 5}, "on_each_pair's_order": {"agree": 23, "disagree": 0, "too_close_to_tell": 68}}, "PBEsol against r²SCAN+rVV10": {"on_each_member's_sign": {"agree": 10, "disagree": 0, "too_close_to_tell": 4}, "on_each_pair's_order": {"agree": 30, "disagree": 0, "too_close_to_tell": 61}, "mean_difference": 0.00464, "mean_absolute_difference_as_percent_of_the_mean_size": 17.5, "mean_absolute_difference_in_changes_between_members_as_percent_of_their_mean_size": 35.2}, "RPBE against r²SCAN+rVV10": {"on_each_member's_sign": {"agree": 9, "disagree": 0, "too_close_to_tell": 5}, "on_each_pair's_order": {"agree": 24, "disagree": 0, "too_close_to_tell": 67}, "mean_difference": 0.00114, "mean_absolute_difference_as_percent_of_the_mean_size": 19.0, "mean_absolute_difference_in_changes_between_members_as_percent_of_their_mean_size": 38.7}}}, {"quantity": "adsorption energy, in eV", "methods_and_checks": ["Plane-wave PAW in the DFT code. Sites and paths were searched on a learned potential that was corrected to each member's first method, and were converged in every semilocal one, while any hybrid's values are single points. An adsorption energy is from the clean slab and the free atom, and is negative where the atom binds. Against 26 measured adsorption energies of metal atoms, nearly all on metals, r²SCAN+rVV10's median error is 26% (0.53 eV; always guessing the measured median gives 15%), and it binds too strongly in 21. That misses our mark of 10%."], "members": [{"member": "Al", "r²SCAN+rVV10": -3.178, "PBEsol": -3.24, "RPBE": -2.523}, {"member": "Ti", "r²SCAN+rVV10": -3.387, "PBEsol": -3.841, "RPBE": -2.886}, {"member": "Mn", "r²SCAN+rVV10": -2.635, "PBEsol": -2.78, "RPBE": -1.927}, {"member": "Co", "r²SCAN+rVV10": -3.141, "PBEsol": -3.294, "RPBE": -2.321}, {"member": "Ni", "note": "Its own record lists a doubt.", "r²SCAN+rVV10": -3.138, "PBEsol": -3.661, "RPBE": -2.567}, {"member": "Cu", "r²SCAN+rVV10": -3.185, "PBEsol": -3.095, "RPBE": -2.261}, {"member": "Mo", "r²SCAN+rVV10": -2.571, "PBEsol": -2.874, "RPBE": -1.969}, {"member": "Ru", "r²SCAN+rVV10": -3.452, "PBEsol": -3.9, "RPBE": -2.701}, {"member": "Ag", "r²SCAN+rVV10": -2.732, "PBEsol": -2.608, "RPBE": -1.773}, {"member": "Ta", "r²SCAN+rVV10": -4.02, "PBEsol": -4.534, "RPBE": -3.261}, {"member": "W", "r²SCAN+rVV10": -3.127, "PBEsol": -3.547, "RPBE": -2.534}, {"member": "Ir", "r²SCAN+rVV10": -4.203, "PBEsol": -4.919, "RPBE": -3.566}, {"member": "Pt", "r²SCAN+rVV10": -4.749, "PBEsol": -4.927, "RPBE": -3.782}, {"member": "Au", "r²SCAN+rVV10": -3.379, "PBEsol": -3.233, "RPBE": -2.333}], "agreement": {"margin": 0.02, "all methods": {"on_each_member's_sign": {"agree": 14, "disagree": 0}, "on_each_pair's_order": {"agree": 71, "disagree": 14, "too_close_to_tell": 6}}, "PBEsol against r²SCAN+rVV10": {"on_each_member's_sign": {"agree": 14, "disagree": 0}, "on_each_pair's_order": {"agree": 72, "disagree": 12, "too_close_to_tell": 7}, "mean_difference": -0.254, "mean_absolute_difference_as_percent_of_the_mean_size": 9.1, "mean_absolute_difference_in_changes_between_members_as_percent_of_their_mean_size": 47.1}, "RPBE against r²SCAN+rVV10": {"on_each_member's_sign": {"agree": 14, "disagree": 0}, "on_each_pair's_order": {"agree": 73, "disagree": 11, "too_close_to_tell": 7}, "mean_difference": 0.749, "mean_absolute_difference_as_percent_of_the_mean_size": 22.4, "mean_absolute_difference_in_changes_between_members_as_percent_of_their_mean_size": 29.7}}}]}